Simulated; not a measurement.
{"formula": "MgCu2", "space_group": "Fd-3m", "property": "relaxed structure and ground state", "method": {"name": "vdW-DF2", "program": "VASP 6.6.1", "in_general": "The crystal is relaxed with density functional theory in VASP, a plane-wave PAW code, using vdW-DF2, a nonlocal van der Waals functional, with spin. DFT starts from a learned potential's guess (PET-MAD or PET-OMat) where that lies near the starting structure, and from the starting structure too where the guess goes far. A few collinear magnetic orders are tried wherever a moment survives, and the relaxation keeps the starting symmetry unless such an order lowers it. All this is at 0 K, for perfectly ordered crystals, without zero-point energy, spin–orbit coupling or a Hubbard U. VASP gives the energies, forces and stresses, and our own optimiser moves the atoms and the cell, with the stress corrected for the finite cutoff."}, "structure": {"origin_choice": 2, "cell": {"a": 7.214}, "sites": [["Mg", "8a", 0.125, 0.125, 0.125], ["Cu", "16d", 0.5, 0.5, 0.5]], "relaxed_in": "vdW-DF2", "starting_structure": "a measured one from the Crystallography Open Database", "before_relaxation": {"space_group": "Fd-3m", "origin_choice": 2, "cell": {"a": 7.021}, "sites": [["Mg", "8a", 0.125, 0.125, 0.125], ["Cu", "16d", 0.5, 0.5, 0.5]]}}, "values": {"volume_Å3_per_atom": 15.64, "density_g_per_cm3": 5.36, "formation_energy_eV_per_atom": -0.18, "band_gap_eV": 0.0, "magnetic_order": "none"}, "measured": ["Measured at an unlisted temperature: a = 7.021 Å (Zeitschrift für Metallkunde 43, 396, 1952; COD 1524810). The relaxed volume is 8.5% larger."], "notes_on_the_results": {"notes": ["Relaxed MgCu₂: space group Fd-3m, 6 atoms in the primitive cell, 15.64 Å³ per atom, 5.36 g/cm³", "Neighbours: Mg has 12 Cu at 2.99 Å and 4 Mg at 3.12 Å. Cu has 6 Cu at 2.55 Å and 6 Mg at 2.99 Å [icosahedron].", "Formation energy: −0.180 eV per atom, from hcp Mg (space group P6_3/mmc) and fcc Cu (space group Fm-3m).", "Magnetism: no moments. No lower state came from starting with parallel spins.", "Band gap (vdW-DF2): none, so it is a metal. The density of states at the Fermi level, averaged over about 0.1 eV, is 0.38 per eV per atom."]}, "run_times": {"this_calculation": ["VASP, vdW-DF2 single point, 4 runs (6 atoms): from 21 s (6×6×6 k-mesh, light settings) to 41 s (8×8×8 k-mesh) on 16 vCPUs, summing to 1.9 min.", "The learned potential PET-OMat, finite-difference Hessian to precondition DFT's relaxation (6 atoms): 9 s on 4 vCPUs (AMD EPYC).", "VASP, vdW-DF2 relaxation (6 atoms, 6×6×6 k-mesh, 7 steps): 1.9 min on 16 vCPUs (Intel Xeon).", "VASP, vdW-DF2 single point with band energies (6 atoms, 8×8×8 k-mesh, bands at 68 k-points): 41 s on 16 vCPUs (AMD EPYC).", "Together these used 74 vCPU-minutes."]}}